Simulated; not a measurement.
{"formula": "SrPuN2", "space_group": "P6_3/mmc", "property": "Bader charges", "method": {"name": "r²SCAN, with Bader's analysis of the density", "program": "our DFT code", "known_error": "In our tests on over 100 crystals, our DFT code's and VASP's mean charges of an element differed by 0.01 e in the median, and by about 0.3 e at most, in perchlorates, where our DFT code's match a calculation with all the electrons."}, "notes": ["A Bader charge is not an oxidation state: in a salt it's usually smaller, and in an alloy it also counts how the atoms share the space.", "Our own script averages the atoms' charges, and gives any maximum of the density on a bond between two like atoms of a non-metal or metalloid to those atoms.", "The values leave out spin–orbit coupling.", "The remaining notes are on the crystal's structure and ground state.", "A partly filled 5f shell has several states in r²SCAN, and a calculation can end in one that is up to 0.1 eV per atom above the lowest, with another gap and another ranking of the magnetic orders.", "r²SCAN puts the filled 5f levels of plutonium too high and the empty ones too low, so the real gap may be much wider than r²SCAN's.", "With spin–orbit coupling a gap in r²SCAN is usually too narrow, so it needn't be nearer the real one than the gap without.", "r²SCAN can choose the wrong magnetic order, or give one to a crystal that really has none."], "caution": "The crystal's structure or ground state is in some doubt; see the notes after the results.", "values": {"mean_charges_e": {"Sr": 1.41, "Pu": 1.97, "N": -1.69}, "mean_basin_volumes_Å3": {"Sr": 17.6, "Pu": 17.3, "N": 15.5}}, "structure": {"cell": {"a": 3.578, "c": 11.875}, "sites": [["Sr", "2c", "1/3", "2/3", 0.25], ["Pu", "2a", 0, 0, 0], ["N", "4f", "1/3", "2/3", 0.6]], "relaxed_in": "r²SCAN", "starting_structure": "a calculated one from the Alexandria database"}, "ground_state": {"method": "r²SCAN", "program": "our DFT code", "energy_above_hull_meV_per_atom": 8, "magnetic_order": "ferromagnetic"}, "notes_on_the_results": {"notes": ["The remaining notes are on the crystal's structure and ground state.", "The crystal lies 8 meV per atom above another structure of this formula, one built by analogy with a form of SrCeN₂, in space group R-3m.", "The ground state's moments on plutonium are the spins alone, without the orbital moments that spin–orbit coupling brings. The real moments on plutonium, and their order, may be quite different, or they may vanish.", "The gap depends on the magnetic order: on the k-points of the final runs in r²SCAN, an order with opposed spins at +4.3 meV per Pu has a gap about 0.3 eV wider than the given order's."]}, "run_times": {"this_property": ["Our DFT code, r²SCAN single point with Bader charges (8 atoms, 484 k-points, spin-polarised): 79 s on 4 vCPUs (Intel Xeon)."]}}